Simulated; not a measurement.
{"formula": "PtVTe4", "space_group": "P2/m", "property": "Bader charges", "method": {"name": "r²SCAN+rVV10, with Bader's analysis of the density", "program": "our DFT code", "known_error": "In our tests on over 100 crystals, our DFT code's and VASP's mean charges of an element differed by 0.01 e in the median, and by about 0.3 e at most, in perchlorates, where our DFT code's match a calculation with all the electrons."}, "notes": ["Sites are numbered by element in the order of the structure's list, and are given only where an element's atoms differ by 0.05 e or more.", "A Bader charge is not an oxidation state: in a salt it's usually smaller, and in an alloy it also counts how the atoms share the space.", "Our own script averages the atoms' charges, and gives any maximum of the density on a bond between two like atoms of a non-metal or metalloid to those atoms.", "Electrons between the atoms, as in an electride, count as an atom's unless the density has a maximum there.", "The values leave out spin–orbit coupling.", "The remaining notes are on the crystal's structure and ground state.", "r²SCAN+rVV10 can give a metal moments that are too large, or that the real one lacks, and can choose the wrong order."], "values": {"mean_charges_e": {"Pt": -0.43, "V": 1.12, "Te": -0.17}, "charges_of_unlike_sites_e": {"Te1": -0.34, "Te2": -0.01}, "mean_basin_volumes_Å3": {"Pt": 20.5, "V": 12.1, "Te": 30.7}}, "structure": {"cell": {"a": 5.763, "b": 3.868, "c": 6.973, "beta": 90.75}, "sites": [["Pt", "1a", 0, 0, 0], ["V", "1f", 0, 0.5, 0.5], ["Te", "2m", 0.2628, 0, 0.3272], ["Te", "2n", 0.249, 0.5, 0.8355]], "relaxed_in": "r²SCAN+rVV10", "starting_structure": "a calculated one from the Alexandria database"}, "ground_state": {"method": "r²SCAN+rVV10", "program": "our DFT code", "energy_above_hull_meV_per_atom": 84, "magnetic_order": "antiferromagnetic"}, "run_times": {"this_property": ["Our DFT code, r²SCAN+rVV10 single point with Bader charges (12 atoms, 294 k-points, spin-polarised): 96 s on 16 vCPUs (AMD EPYC)."]}}